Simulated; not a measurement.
{"formula": "Rb3SF", "space_group": "P4/mbm", "property": "band gap", "method": {"name": "HSE06, without phonons or spin–orbit coupling, but for the values that name the coupling", "program": "dft", "known_error": "In our tests on 150 semiconductors to which it gave 1 to 4 eV, HSE06 missed the measured gap by 0.3 eV on average, and was up to about 1 eV too narrow in ionic ones."}, "structure": {"cell": {"a": 7.392, "c": 5.342}, "sites": [["Rb", "2a", 0, 0, 0], ["Rb", "4h", 0.1926, 0.6926, 0.5], ["S", "2d", 0, 0.5, 0], ["F", "2b", 0, 0, 0.5]], "relaxed_in": "r²SCAN+rVV10", "starting_structure": "a calculated one from the Alexandria database"}, "values": {"band_gap_eV": 3.24, "gap_type": "direct", "valence_top_at": "Γ", "conduction_bottom_at": "Γ", "least_direct_gap_eV": 3.24, "band_gap_with_spin_orbit_eV": 3.22}, "ground_state": {"method": "r²SCAN+rVV10", "program": "dft", "energy_above_hull_meV_per_atom": 18, "band_gap_eV": 2.76, "magnetic_order": "none"}, "notes_on_the_results": {"notes": ["The gap with spin–orbit coupling is HSE06's, less the 0.02 eV that the coupling takes from the gap in r²SCAN on this structure."]}, "run_times": {"this_property": ["HSE06 single point with band energies (10 atoms, 45 k-points, bands at 5 k-points): 11 s on 16 vCPUs (AMD EPYC).", "r²SCAN single point, 2 runs (10 atoms): 8 s (45 k-points) and 11 s (175 k-points) on 4 vCPUs.", "r²SCAN single point with band energies, 2 runs (10 atoms, 45 k-points): 7 s (bands at 3 k-points) and 13 s (bands at 43 k-points) on 4 vCPUs (Intel Xeon).", "r²SCAN+SOC single point with band energies (10 atoms, 45 k-points, with a search for the band edges over many further k-points): 8 s on 16 vCPUs (AMD EPYC).", "Together these used 7.7 vCPU-minutes.", "Of these, the runs added for a study of the band edges with spin–orbit coupling (methods run: r²SCAN, r²SCAN+SOC) used 4.7 vCPU-minutes.", "A calculation may also rest on runs that weren't added for it."]}}